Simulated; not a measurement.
{"formula": "MgWO4", "space_group": "P2/c", "property": "point defect", "of": {"defect": "Al on Mg's site"}, "method": {"name": "r²SCAN supercell at one k-point, searched from several starting structures in PBEsol, corrected for its size, and set against HSE06's band edges", "program": "VASP 6.6.1, with our DFT code for the band edges and the permittivity, and pydefect 0.10.1 for the correction", "known_error": "Twenty donors' levels were 0.15 eV from measured ones on average, but the seven deeper than 0.1 eV were 0.4 off and the worst 1.4; formation energies were 0.5 eV off for Schottky and Frenkel pairs, nearly all in halides, and a like calculation of neutral oxygen vacancies was 0.8 eV off."}, "notes": ["Charges from +1 to −1 were calculated, in a supercell of 96 atoms whose images lie 11.0 Å apart. There, at one mean-value k-point, away from Γ, VASP relaxed eight defect structures with PBEsol, and then, with r²SCAN, the best at each charge that the defect held. A relaxation stops, often at its first step in the second functional, once it is predicted to gain under 4 meV more in the first or 8 meV in the second, and that gain is counted. One that runs out of steps may have up to 50 meV left. The size correction (after Kumagai and Oba) uses a static permittivity of 10.9 to 18.2 by axis.", "Only the nearest neighbours are listed, so longer bonds may be left out. In such a compound of W, HSE06's gap may be too wide as well as too narrow, and the levels' depths err with it. The edges' error also passes into the formation energies of charged states, and of those with a shallow or localised carrier.", "The remaining notes are on the crystal's structure and ground state.", "In a wide-gap oxide of Ti, V, Nb, Ta, Mo or W, the gap in r²SCAN is typically 0 to 15% below the measured edge of absorption, by our tests."], "caution": "Some of these results are doubtful; see the notes after them.", "structure": {"cell": {"a": 4.685, "b": 5.687, "c": 4.923, "beta": 90.5}, "sites": [["Mg", "2e", 0, 0.1713, 0.25], ["W", "2f", 0.5, 0.6827, 0.25], ["O", "4g", 0.243, 0.1229, 0.5995], ["O", "4g", 0.284, 0.3926, 0.0633]], "relaxed_in": "r²SCAN", "starting_structure": "a measured one from the Crystallography Open Database"}, "values": {"host_band_gap_eV": 4.85, "stable_charges": [1, 0], "further_charges_may_be_stable": true, "transition_levels": [{"charges": "+1/0", "above_valence_band_eV": 3.98, "below_conduction_band_eV": 0.87, "kind": "electron localised at the defect"}], "formation_energy_with_fermi_level_at_valence_band_top_eV": {"+1": -3.04, "0": 0.94}, "formation_energy_with_fermi_level_in_mid_gap_eV": -0.61, "growth_for_these_energies": {"favours_the_defect": "most", "chemical_potentials_from_elements_at_0_K_eV": {"Al": -3.49, "Mg": -3.18}, "in_equilibrium_with": ["solid AlWO₄ from the Materials Project"]}, "unpaired_electrons": {"+1": 0, "0": 1}, "capture_of_a_carrier": {"charge_before": 0, "captures": "hole", "zero_phonon_line_eV": 3.98, "relaxation_energy_eV": 0.92, "mean_phonon_energy_meV": 81, "huang_rhys_factor": 11.3, "classical_barrier_to_nonradiative_capture_eV": 2.54, "emission_peak_if_radiative_eV": 3.06, "emission_width_at_300_K_eV": 0.67}}, "ground_state": {"method": "r²SCAN", "program": "our DFT code", "energy_above_hull_meV_per_atom": 0, "magnetic_order": "none"}, "notes_on_the_results": {"notes": ["Aligned by the mean electrostatic potential, HSE06's valence-band top lies 0.75 eV below r²SCAN's, and its conduction-band bottom 0.42 eV above r²SCAN's, whose gap is 3.67 eV with the supercell's settings. These values leave out spin–orbit coupling, which narrows the ground state's gap by 0.02 eV. Unless it is said below, a deep level stays put while those edges move, so its depth changes by that edge's shift.", "At the level (+1/0) the electron is localised on a single W (one with 6 O neighbours). Its energy is taken from the orbital that it fills, in the distorted cell with that orbital empty, since r²SCAN would spread it out, and moves with the conduction-band bottom from r²SCAN to HSE06. It isn't known whether the defect can turn negative, since no starting structure put a second electron into the first one's distortion.", "At a charge of +1, it has 6 O at 1.92 to 2.03 Å, where Mg had 6 O at 2.05 to 2.16 Å. At a charge of 0 the defect has the localised electron. 70% of its orbital is on one W, with 7% on one O nearby. The W's 6 bonds to O, of 1.79 to 2.14 Å, change by between −0.02 and +0.10 Å.", "At a charge of 0 the defect can capture a hole from the valence-band top, which frees 3.98 eV. The atoms then move, by 1.8 amu^½ Å in mass-weighted distance, and give 0.92 eV to phonons, so the emission peaks at 3.06 eV. Of that relaxation, 0.30 eV is the correction for the cell's size, mostly for the ions' polarisation beyond it. The motion and its forces are only those within the cell. By the forces that set off that motion, the phonons' mean energy is 81 meV, and so the Huang–Rhys factor is 11. That makes the band 0.64 eV wide at half its height in the cold, and 0.67 eV at 300 K. The two states' parabolas cross 2.5 eV up, which is the classical barrier to capture without light. Any error in HSE06's gap passes into these energies. Stiff modes rule the phonons' mean energy, so the Huang–Rhys factor is a lower bound. The hole is taken from its band's edge, though by this method it first traps itself in this crystal, by 0.71 eV, which would lower the zero-phonon line by as much. In our tests in GaN, this method's emission peaks were 0.15 to 0.9 eV too low.", "At a charge of −1 the extra electrons spread widely from each of the search's usual starting structures that settled in PBEsol, whose conduction band lies too low. A DX centre isn't ruled out.", "By this method an electron also traps itself in the perfect crystal, by 0.39 eV, so no more than the rest of its depth binds it to the defect.", "O₂ is taken as no richer than at 1000 K and 1 bar, and all else is at 0 K. With the Fermi level less than 3.04 eV above the valence-band top its energy is below zero, so it would form until it had pushed the Fermi level back.", "The remaining notes are on the crystal's structure and ground state.", "Only estimates put some other structures of this formula higher, so one may still be lower. They rest partly on a stored DFT result in our DFT code's r²SCAN, and partly on a structure that a learned potential relaxed, and DFT didn't."]}, "run_times": {"this_property": ["Our DFT code, r²SCAN single point (12 atoms, 72 k-points): 5 s on 4 vCPUs (AMD EPYC).", "Our DFT code, HSE06 single point with band energies (12 atoms, 48 k-points, bands at 4 k-points): 36 s on 16 vCPUs (AMD EPYC).", "Our DFT code, r²SCAN single point with band energies (12 atoms, 160 k-points, bands at 4 k-points): 8 s on 4 vCPUs (AMD EPYC).", "Our DFT code, r²SCAN DFPT Γ-point phonons, permittivity and Born charges with their ground state (12 atoms, 72 k-points, further k-points of its own for the field's response): 18 s on 16 vCPUs (AMD EPYC).", "pydefect, finite-size charge corrections, 16 runs: 2 to 3 s each on 4 vCPUs (AMD EPYC), summing to 40 s.", "Its runs, timed or not, include those on the perfect crystal, and any on an element, but not those behind its hull of competing phases."]}}